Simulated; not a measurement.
{"property": "adsorption energy", "adsorbate": "Si2Cl6", "adsorbate_name": "hexachlorodisilane", "adsorbate_formula": "Cl6Si2", "surface": "Ru(0001), with a full layer of H in fcc hollows", "series": ["Adsorption of Si2Cl6 on Ru(0001), changing how the surface is ended"], "definition": "The energy of the slab with one adsorbate, less those of the relaxed clean slab and the free adsorbate, so that a negative one means binding. It has no zero-point, thermal or spin–orbit term.", "method": "Plane-wave PAW DFT, with a dipole correction and Gaussian smearing of 0.2 eV, extrapolated to none. r²SCAN+rVV10 relaxed the slabs at a cutoff of 570 eV with a shifted 2×2 mesh, and their energies are single points with a shifted 3×3 mesh. rev-vdW-DF2 and vdW-DF2 each relaxed the lowest structure and its references again, with no search of its own (so a looser form may be lower in it) and with the slab scaled to its own lattice, at 510 eV (570 for vdW-DF2). The free adsorbate is in a box, at Γ with 0.01 eV of smearing. The DFT code's cutoffs are the middle of a smooth edge, and its single points have its search for lower electronic states. The slab's runs have no spin.", "slab": "The slab was cut from the bulk crystal, with 4 atomic layers. The lowest 2 are held at the bulk's places. Its cell has 64 Ru and 16 H, and one adsorbate on one side, which is 0.99 per nm².", "search": "The learned potential PET-MAD with D3 and another learned potential proposed poses from 240 starts and 48 further moves. DFT took a few steps in 10 trials, and went on to relax 4. The search was for the whole molecule, and didn't look for its reactions, whose products may lie much lower. Starts were put in contact, so a barrier may lie between the gas and a structure here.", "known_errors": "This sort of face wasn't checked against measurements. On others r²SCAN+rVV10 mostly bound small adsorbates too strongly, with mean errors of 23% for atoms, radicals and CO on bare metals, 31% for other molecules there and 41% on bare conducting compounds. Against the RPA on its own structures, on Cu, Ru, Mo and TiN, r²SCAN+rVV10 bound molecules more strongly by 0.42 eV on average (44%, in 38 cases), and atoms and radicals by 0.45 eV (12%, in 17). rev-vdW-DF2 did so by 21% and 13%. In 70 random cases, two searches that were at least as thorough as this one differed by over 0.05 eV in five (by up to 1.2 eV, or about 50%), and in a sixth only one of them found a minimum with the molecule whole. So a lower structure is missed in a few per cent or more. In 25 cases, 1.3 to 2 times the area moved the energy by 0.02 eV on average (1%), and 0.19 at most. On ten metallic faces two more held layers moved CO's and O's energies by 0.06 eV on average (2%), and by 0.13 at most.", "adsorption_energy_eV": {"r²SCAN+rVV10": -0.57, "rev-vdW-DF2": -0.47, "vdW-DF2": -0.47}, "agreement": "The 3 functionals agree on the sign. They span 0.10 eV, or 18% of r²SCAN+rVV10's value.", "log10_of_the_desorption_rate_per_s": {"about": "Only an estimate, which takes the binding energy for the barrier. Its prefactor of 1e16 per second is assumed, and could be off by two or three powers of ten. Each 0.1 eV of error in the energy is about another, and r²SCAN+rVV10 mostly binds too strongly, so the true rate is probably higher, and may lie outside the range. A reaction may come first.", "150 °C": {"r²SCAN+rVV10": 9, "range_over_the_functionals": [9, 10]}, "300 °C": {"r²SCAN+rVV10": 11, "range_over_the_functionals": [11, 12]}}, "in_r²SCAN+rVV10": {"geometry": {"about": "A bond here is a distance within 0.4 Å of the sum of two covalent radii, or 0.3 Å with H.", "binding": "No atom of it is within bonding distance of the surface, and it has no ordinary hydrogen bond.", "pair_that_comes_nearest_to_a_bond_ang": {"adsorbate Cl to surface Ru": 3.86}, "height_of_its_lowest_Cl_over_the_outermost_Ru_ang": 3.84, "its_most_changed_bonds_free_and_adsorbed_ang": {"Si–Si": [[2.327, 2.359]], "Si–Cl": [[2.033, 2.036], [2.033, 2.035], [2.033, 2.035], [2.034, 2.035]]}, "largest_move_in_the_slab_but_for_H_ang": {"Ru": 0.0}, "shortest_distance_to_its_periodic_images_ang": 5.92}, "parts_of_the_energy_eV": {"straining_the_slab": 0.0, "straining_the_adsorbate": 0.07, "between_its_periodic_images_without_the_slab": -0.01, "joining_the_two_in_those_shapes": -0.63}, "rVV10's_term_within_the_whole_eV": -0.54, "bader_charges_e": {"net_on_the_adsorbate's_atoms": -0.02}, "dipole_of_the_free_adsorbate_debye": 0.0, "work_function_clean_and_covered_eV": [5.08, 4.97], "d_band_centre_of_the_clean_site_from_the_fermi_level_eV": {"Ru": -1.82}, "other_relaxed_structures": [{"binding": "No atom of it is within bonding distance of the surface, and it has no ordinary hydrogen bond.", "energy_from_the_same_zero_eV": -0.53}], "structure": {"about": "In Å, from the slab's nearest atom, with z along the outward normal.", "cell_ang": [[10.788, 0.0, 0.0], [-5.394, 9.343, 0.0], [0.0, 0.0, 28.0]], "adsorbate": ["Si -1.41 3.97 3.78", "Cl 1.16 2.40 5.73", "Si 0.60 2.74 3.80", "Cl 0.34 0.96 2.86", "Cl 2.07 3.80 2.87", "Cl -2.01 4.35 5.69", "Cl -1.13 5.75 2.82", "Cl -2.87 2.91 2.83"], "nearest_atoms_of_the_slab": ["H 0.00 0.00 0.00", "H 2.71 4.69 0.00", "H -1.34 7.03 0.00", "H -4.05 2.34 0.01", "H 0.01 4.67 0.01", "H -1.33 2.35 0.01", "H 1.34 2.35 0.01", "H -2.70 4.69 0.01", "H 4.05 2.34 0.02", "H 2.70 0.01 0.02", "Ru -1.35 5.46 -1.02", "Ru -2.69 3.12 -1.02"]}}, "as_the_other_functionals_relaxed_it": {"rev-vdW-DF2": {"lattice_longer_by_percent": 0.5, "distance_from_its_Cl_to_Ru_ang": 3.92}, "vdW-DF2": {"lattice_longer_by_percent": 3.6, "distance_from_its_Cl_to_Ru_ang": 4.03}}, "orbital_levels_from_the_vacuum_eV": {"about": "An empty level within 1.2 eV of the vacuum is left out.", "r²SCAN+rVV10": {"free_adsorbate": {"highest_filled": -7.79, "lowest_empty": -1.72}}}, "runs_below": "They are those on the slab with its adsorbate, and any that ran out of memory. The references' had like inputs, and are left out with their warnings. The first steps were stopped after six on purpose, which the DFT code can call a failure.", "run_times": ["relaxations with a learned potential, and not DFT (88 atoms): 22 s on one shared H100.", "search for poses with the learned potential PET-MAD-S 1.6.0 and D3 (88 atoms): 1,098 s on 16 vCPUs (Intel Xeon).", "r²SCAN+rVV10 first steps from several poses in the DFT code, 3 runs (88 atoms): 345 to 862 s each on 8 vCPUs (AMD EPYC).", "r²SCAN+rVV10 relaxation, 4 runs (88 atoms): 78 to 1,069 s each on 8 vCPUs (AMD EPYC, Intel Xeon).", "r²SCAN+rVV10 single point, 4 runs (88 atoms): 354 to 1,127 s each on 8 vCPUs (AMD EPYC, Intel Xeon).", "rev-vdW-DF2 relaxation (88 atoms): 807 s on 8 vCPUs (Intel Xeon).", "rev-vdW-DF2 single point (88 atoms): 83 s on 8 vCPUs (AMD EPYC).", "vdW-DF2 relaxation (88 atoms): 467 s on 8 vCPUs (AMD EPYC).", "vdW-DF2 single point (88 atoms): 85 s on 8 vCPUs (AMD EPYC)."]}